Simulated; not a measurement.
{"formula": "La3Ir2Cu2Si4", "space_group": "Immm", "property": "relaxed structure and formation energy", "method": {"name": "r²SCAN", "program": "dft", "known_error": "On alloys and other crystals with few anions or none in our tests, it missed measured formation enthalpies by 0.05 eV per atom and volumes by 1.5% on average. Its competing phases and elements may have used any of our builds. Put on one zero, their energies agreed within 0.13 meV per atom in nine of ten, but about one magnetic run in fifty ended in another state."}, "notes": ["A learned potential took the relaxation's first steps, and DFT finished it. No distortion of lower symmetry was looked for, except any that an order of spins or orbitals brings, so the crystal may be unstable against one.", "The values with spin–orbit coupling rest on a further run, with no atom moved. All the others leave it out.", "The hull is built from a list of measured and predicted phases of these elements, in the same method. Most of those were relaxed by a learned potential and then loosely by DFT, which in a few left the potential's cell as it was.", "In our tests the cohesive energies of 22 transition metals missed by 0.4 eV per atom on average, and a compound carries its elements' errors in proportion.", "The states at the Fermi level are averaged over about 0.1 eV.", "A label such as La1 counts that element's sites, in the structure's order.", "The formation energy is relative to double hcp La, fcc Ir, fcc Cu and diamond Si.", "Our list of phases has no other structure of this formula, so none was compared."], "structure": {"cell": {"a": 4.144, "b": 4.213, "c": 24.47}, "sites": [["La", "2a", 0, 0, 0], ["La", "4j", 0.5, 0, 0.1467], ["Ir", "4i", 0, 0, 0.2492], ["Cu", "4j", 0.5, 0, 0.4025], ["Si", "4i", 0, 0, 0.4502], ["Si", "4j", 0.5, 0, 0.3016]], "relaxed_in": "r²SCAN", "before_relaxation": {"source": "a calculated one from the Open Quantum Materials Database", "space_group": "Immm", "cell": {"a": 4.159, "b": 4.196, "c": 24.522}, "sites": [["La", "2a", 0, 0, 0], ["La", "4j", 0.5, 0, 0.1467], ["Ir", "4i", 0, 0, 0.2492], ["Cu", "4j", 0.5, 0, 0.4025], ["Si", "4i", 0, 0, 0.4505], ["Si", "4j", 0.5, 0, 0.3023]]}}, "values": {"formation_energy_eV_per_atom": -0.884, "energy_above_hull_meV_per_atom": 0, "cohesive_energy_eV_per_atom": 5.66, "band_gap_eV": 0.0, "states_at_fermi_level_per_eV_per_atom": 0.55, "unenhanced_sommerfeld_coefficient_mJ_per_K2_per_mol_of_atoms": 1.3, "density_g_per_cm3": 8.09, "volume_Å3_per_atom": 19.42, "magnetic_order": "none", "formation_energy_with_spin_orbit_eV_per_atom": -0.877, "band_gap_with_spin_orbit_eV": 0.0, "states_at_fermi_level_with_spin_orbit_per_eV_per_atom": 0.55, "dimensions_of_bonding": 3, "is_polar": false, "nearest_neighbours_Å": {"Cu–Si": 2.38, "Ir–Si": 2.44, "La–Si": 3.17, "La–Cu": 3.18}, "neighbours": {"La1": "4 Cu at 3.18 Å and 8 Si at 3.20 Å", "La2": "6 Si (2 at 3.17 and 4 at 3.21 Å), 4 Cu at 3.19 Å and 4 Ir (2 at 3.25 and 2 at 3.31 Å) [1 more Si at 3.79 Å]", "Ir": "4 Si (2 at 2.44 and 2 at 2.45 Å), 4 Ir at 2.96 Å and 4 La (2 at 3.25 and 2 at 3.31 Å)", "Cu": "3 Si (2 at 2.38 and 1 at 2.47 Å) and 6 La (2 at 3.18 and 4 at 3.19 Å)", "Si1": "2 Cu at 2.38 Å, 1 Si at 2.44 Å and 6 La (2 at 3.17 and 4 at 3.20 Å)", "Si2": "4 Ir (2 at 2.44 and 2 at 2.45 Å), 1 Cu at 2.47 Å and 4 La at 3.21 Å [1 more La at 3.79 Å]"}, "lowest_mixture_of_other_formulas": [{"formula": "La2Ir2CuSi3", "space_group": "Amm2", "share_of_atoms": 0.485, "formation_energy_eV_per_atom": -0.962, "structure_is_by_analogy": true}, {"formula": "La3Cu4Si4", "space_group": "Immm", "share_of_atoms": 0.333, "formation_energy_eV_per_atom": -0.652, "structure_is_from": "Alexandria"}, {"formula": "LaIrSi", "space_group": "P2_13", "share_of_atoms": 0.182, "formation_energy_eV_per_atom": -1.099, "structure_is_from": "the Materials Project"}], "energy_above_that_mixture_meV_per_atom": 0}, "notes_on_the_results": {"notes": ["The relaxed crystal is itself among the listed phases, one from OQMD.", "No lower state came from starting with parallel or opposed spins."]}, "run_times": {"relaxation_and_ground_state": ["The learned potential PET-MAD, first guess at the structure, which DFT may not use (11 atoms): 9 s on 4 vCPUs (Intel Xeon).", "r²SCAN single point, 8 runs (11 atoms): from 11 s (144 k-points, light settings) to 27 s (144 k-points, spin-polarised, light settings) on 4 vCPUs (AMD EPYC), summing to 2.9 min.", "r²SCAN single point, 4 runs (22 atoms, spin-polarised, light settings): from 21 s (100 k-points) to 24 s (72 k-points) on 16 vCPUs (AMD EPYC), summing to 88 s.", "r²SCAN relaxation (11 atoms, 200 k-points, 6 steps): 14 s on 16 vCPUs (AMD EPYC).", "r²SCAN single point with band energies (11 atoms, 200 k-points, bands at 174 k-points): 13 s on 16 vCPUs (AMD EPYC).", "r²SCAN single point with density of states (11 atoms, 147 k-points, 1,176-point k-mesh for the density of states): 11 s on 16 vCPUs (AMD EPYC).", "r²SCAN+SOC single point with density of states (11 atoms, 147 k-points, 1,176-point k-mesh for the density of states): 47 s on 16 vCPUs (AMD EPYC).", "Together these used 58 vCPU-minutes."]}}